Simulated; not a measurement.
{"material": "amorphous SiO₂/largely crystalline HfO₂ with an oxide layer of 50% Ca and 50% La, at 3.6×10¹⁴ cations/cm²", "family": "thinner and thicker dipole layers between amorphous silica and largely crystalline hafnia", "design": {"dopant": "Ca", "codopant": "La", "share": 50, "cations": 4}, "added_cations_1e14_per_cm2": {"Ca": 1.81, "La": 1.81}, "method": "Learned potentials made this structure. NEP89 quenched the two films, and PET-MAD relaxed them, and then, with every mass set to 25 u, melted the middle of the stack at 5000 K, held it at 3200 K for 4.5 ps, cooled it to 1400 K in 9 ps and then to 100 K, and relaxed it. r²SCAN at 500 eV (PAW, Γ point, dipole correction) then relaxed it for up to 12 steps, towards 0.12 eV/Å. Atoms tagged 0 stayed where the potentials put them, and those tagged 2 moved as one body. The undoped stacks' and crystalline oxides' values were calculated beforehand in the DFT code, with the same PAW files. A threshold shift is the vacuum step of a blank, which is the same stack with a layer of HfO₂, less this stack's. The blank's layer has as many cations as this one. What HSE06 adds to the blank is taken from a blank with eight. No cell was tested for whether bonds still join the silica to the hafnia.", "check_against_measurements": "At this dose the method failed its check. With La, Al and Y, mean shifts from the blank were 0.165 V off, where predicting no shift gives 0.166, though the three came out in the measured order. From the stack with no layer, which wasn't the check's zero, they were 0.05 V off. The measured values were interpolated or scaled from other doses, and the other elements and quantities are unchecked at this one. No measured shift was compared for Ca. Measured with La alone, in other stacks: −55 mV for each 10¹⁴/cm² (Suarez-Segovia et al., IEEE Electron Device Letters), and −0.35 V from a cap of unknown dose (Sato et al., VLSI Symposium 2008).", "limits": "There is no silicon channel, gate metal or fixed charge, and the layer was put at the interface by hand. The potentials have no explicit long-range electrostatics. PET-MAD's energies favour large dipoles more than r²SCAN's do, so it probably exaggerates differences between layers. The slab's free faces can set its gap. The melt's height is fixed by an assumed volume for each oxide, which the added thickness mostly repeats.", "note": "This is one small glass. Its step scatters from glass to glass by 0.6 to 1.2 V, depending on the layer, so only the mean of many is a prediction. A state's shares are as the DFT code divides it among the atoms, and another division would give other shares.", "zero_of_the_shifts": "The blank only adds HfO₂ to HfO₂, which should shift nothing, yet its vacuum step lies 0.21 ± 0.05 V from that of the stack with no layer, for an unknown cause. So the zero of these shifts is unsure by about that much, and those from the blank were mostly more negative than the measured ones.", "threshold_shift_of_all_cells_V": {"mean": -0.35, "standard_error": 0.078, "cells": 127, "mean_from_the_stack_with_no_layer": -0.136}, "r2SCAN": {"vacuum_step_hafnia_less_silica_eV": -0.645, "slab_gap_eV": 4.215, "highest_filled_state_shares": {"Si": 0.0, "O": 0.96, "Hf": 0.04, "La": 0.0, "Ca": 0.0}, "lowest_empty_state_shares": {"Si": 0.0, "O": 0.44, "Hf": 0.55, "La": 0.01, "Ca": 0.0}, "threshold_shift_V": -1.18, "largest_force_left_eV_per_angstrom": 0.061, "dopants": {"Ca": {"effective_coordination_number": 3.99, "oxygen_bond_angstrom": 2.326, "share_of_its_oxygens_on_Si": 1.0, "share_of_its_oxygens_on_Hf": 0.57}, "La": {"effective_coordination_number": 4.83, "oxygen_bond_angstrom": 2.412, "share_of_its_oxygens_on_Si": 0.55, "share_of_its_oxygens_on_Hf": 0.73}}, "Si_O_Si_bridges": 40, "oxygens_on_one_Si": 16, "O_O_bonds": 0}, "structure_from_the_learned_potentials": {"cell_angstrom": [10.5, 10.5, 28.0], "elements": "Si O Si O O O O O O Si O O Si O O O Si O O O Si O O O Si O O O O O Si O Si Si Si Si Si Si O O O O O Si Si O O O Si O O Si O Si Si O O Si O Si O O O O Si O O O O O Si O O Hf O O O O O O O O Hf Hf O Hf O O Hf O O O O O O O O O Hf Hf Hf Hf Hf Hf Hf O Hf O O O O O Hf Hf Hf Hf O O O Hf O O O Hf O O O Hf O O O O O Hf Hf O O O O Hf O Hf O O O La Ca O Ca O O La O", "tags": "001010011000010001111111000001010000111000110110110101100110010001101110211221221112112121212112221212111221111211212211222211222212122112121221111111111", "positions_angstrom": [[4.132, 8.754, 5.942], [2.688, 8.373, 5.24], [2.238, 6.762, 14.112], [7.721, 10.191, 6.303], [7.136, 9.719, 10.86], [3.812, 10.216, 6.55], [1.936, 1.716, 6.06], [4.026, 2.981, 10.253], [4.98, 0.555, 10.076], [5.612, 3.394, 6.654], [0.353, 2.418, 8.15], [10.269, 0.332, 6.656], [8.254, 7.881, 8.477], [9.482, 2.974, 10.297], [8.756, 3.938, 7.912], [3.432, 5.638, 8.36], [9.342, 2.672, 8.743], [2.51, 0.926, 10.916], [1.539, 6.327, 12.735], [6.672, 3.426, 10.565], [4.632, 6.619, 10.795], [5.218, 5.387, 9.986], [8.357, 3.41, 12.543], [1.478, 6.19, 9.995], [0.407, 1.832, 6.612], [3.043, 1.366, 8.33], [9.001, 9.326, 8.46], [4.945, 4.82, 6.23], [0.233, 7.231, 5.561], [0.363, 8.123, 11.356], [9.237, 6.753, 6.0], [3.598, 7.642, 9.977], [8.638, 3.799, 6.285], [2.546, 6.866, 8.985], [3.883, 5.871, 6.805], [1.753, 7.31, 6.087], [0.635, 6.562, 11.381], [6.884, 2.905, 12.048], [6.604, 1.316, 12.083], [9.83, 2.774, 5.784], [2.514, 5.866, 5.91], [5.71, 3.415, 8.258], [4.29, 1.573, 13.934], [1.114, 0.072, 14.953], [7.04, 8.724, 6.084], [5.838, 3.523, 13.12], [1.16, 7.134, 15.31], [8.46, 1.379, 8.266], [5.338, 3.81, 9.75], [0.331, 2.991, 12.63], [4.424, 7.41, 6.83], [7.4, 8.176, 11.242], [5.634, 8.903, 5.28], [5.552, 2.5, 14.37], [9.784, 3.744, 11.692], [9.16, 6.843, 7.623], [8.917, 5.226, 5.572], [3.593, 1.418, 9.859], [8.161, 7.427, 10.027], [3.354, 1.25, 6.761], [6.888, 8.104, 7.605], [10.013, 5.338, 11.471], [7.098, 3.296, 5.988], [4.581, 2.198, 6.25], [8.854, 0.055, 7.416], [3.31, 8.028, 13.994], [4.852, 9.709, 12.392], [1.863, 7.658, 7.707], [7.553, 7.948, 12.842], [4.171, 6.304, 12.276], [5.831, 0.061, 11.379], [8.114, 7.74, 5.337], [9.184, 1.56, 22.706], [5.375, 7.656, 13.345], [8.348, 5.059, 18.981], [6.375, 1.558, 22.756], [9.185, 5.062, 22.703], [10.331, 8.902, 17.876], [1.445, 3.309, 20.944], [3.94, 8.558, 22.707], [7.792, 10.374, 16.982], [0.509, 6.425, 17.759], [4.093, 10.198, 14.798], [10.479, 10.307, 22.332], [8.329, 7.104, 16.654], [4.557, 5.26, 15.885], [3.935, 1.565, 22.702], [10.371, 1.259, 18.258], [7.812, 1.559, 21.233], [8.194, 2.849, 16.799], [3.976, 6.808, 20.747], [10.083, 10.166, 14.794], [9.191, 8.56, 22.706], [5.121, 5.235, 17.867], [2.69, 8.294, 18.9], [3.932, 5.062, 22.707], [6.374, 5.058, 22.757], [3.97, 3.316, 20.747], [9.093, 6.902, 18.402], [5.229, 6.809, 22.333], [8.988, 10.261, 18.612], [2.564, 5.06, 21.231], [9.06, 3.193, 18.547], [3.941, 6.647, 18.719], [1.26, 5.119, 16.376], [6.695, 3.309, 20.943], [10.482, 6.809, 22.328], [7.965, 1.527, 19.121], [5.632, 2.415, 18.358], [8.026, 8.506, 19.142], [2.749, 1.839, 18.964], [9.221, 3.308, 20.749], [4.048, 3.399, 18.638], [1.475, 2.08, 17.474], [7.812, 5.059, 21.232], [6.565, 1.481, 16.918], [9.224, 10.308, 20.749], [1.126, 5.06, 22.754], [0.38, 3.718, 17.782], [1.562, 8.161, 17.226], [1.125, 1.558, 22.76], [6.381, 8.56, 22.758], [6.698, 10.308, 20.941], [5.224, 3.309, 22.33], [4.809, 0.562, 16.367], [6.888, 1.677, 14.803], [6.7, 6.81, 20.946], [5.232, 10.307, 22.331], [1.448, 10.31, 20.944], [3.975, 10.306, 20.75], [2.127, 9.813, 16.055], [9.225, 6.81, 20.746], [2.814, 3.699, 16.911], [2.567, 8.56, 21.233], [2.561, 1.56, 21.233], [10.459, 4.399, 15.212], [2.832, 5.129, 19.173], [1.451, 6.811, 20.939], [3.213, 6.74, 16.852], [10.475, 3.308, 22.333], [2.835, 5.334, 14.735], [7.817, 8.559, 21.234], [1.132, 8.558, 22.756], [5.73, 9.062, 14.787], [5.26, 3.406, 15.671], [9.358, 2.546, 14.736], [2.396, 2.236, 12.738], [5.888, 7.563, 11.142], [2.26, 9.303, 11.724], [5.71, 6.326, 14.767], [2.094, 0.063, 13.655], [8.162, 8.729, 15.22], [1.114, 1.637, 15.495]]}, "structure_after_r2SCAN": {"cell_angstrom": [10.5, 10.5, 28.0], "elements": "Si O Si O O O O O O Si O O Si O O O Si O O O Si O O O Si O O O O O Si O Si Si Si Si Si Si O O O O O Si Si O O O Si O O Si O Si Si O O Si O Si O O O O Si O O O O O Si O O Hf O O O O O O O O Hf Hf O Hf O O Hf O O O O O O O O O Hf Hf Hf Hf Hf Hf Hf O Hf O O O O O Hf Hf Hf Hf O O O Hf O O O Hf O O O Hf O O O O O Hf Hf O O O O Hf O Hf O O O La Ca O Ca O O La O", "tags": "001010011000010001111111000001010000111000110110110101100110010001101110211221221112112121212112221212111221111211212211222211222212122112121221111111111", "positions_angstrom": [[4.132, 8.754, 5.942], [2.688, 8.373, 5.24], [2.222, 6.985, 14.147], [7.721, 10.191, 6.303], [7.153, 9.765, 10.828], [3.812, 10.216, 6.55], [1.936, 1.716, 6.06], [4.034, 2.999, 10.255], [5.024, 0.611, 10.045], [5.612, 3.394, 6.654], [0.353, 2.418, 8.15], [10.269, 0.332, 6.656], [8.254, 7.881, 8.477], [9.517, 3.015, 10.29], [8.756, 3.938, 7.912], [3.432, 5.638, 8.36], [9.342, 2.672, 8.743], [2.54, 0.946, 10.917], [1.494, 6.624, 12.758], [6.705, 3.466, 10.536], [4.62, 6.673, 10.82], [5.181, 5.402, 10.041], [8.4, 3.482, 12.523], [1.492, 6.222, 10.029], [0.407, 1.832, 6.612], [3.043, 1.366, 8.33], [9.001, 9.326, 8.46], [4.945, 4.82, 6.23], [0.233, 7.231, 5.561], [0.264, 8.21, 11.231], [9.237, 6.753, 6.0], [3.606, 7.662, 9.945], [8.638, 3.799, 6.285], [2.546, 6.866, 8.985], [3.883, 5.871, 6.805], [1.753, 7.31, 6.087], [0.605, 6.671, 11.366], [6.928, 2.971, 12.03], [6.654, 1.382, 12.07], [9.83, 2.774, 5.784], [2.514, 5.866, 5.91], [5.71, 3.415, 8.258], [4.349, 1.723, 13.924], [1.158, 0.312, 15.005], [7.04, 8.724, 6.084], [5.879, 3.636, 13.069], [1.171, 7.39, 15.355], [8.46, 1.379, 8.266], [5.347, 3.836, 9.753], [0.392, 3.105, 12.616], [4.424, 7.41, 6.83], [7.395, 8.224, 11.24], [5.634, 8.903, 5.28], [5.588, 2.678, 14.366], [9.82, 3.813, 11.675], [9.16, 6.843, 7.623], [8.917, 5.226, 5.572], [3.615, 1.43, 9.852], [8.132, 7.437, 10.026], [3.354, 1.25, 6.761], [6.888, 8.104, 7.605], [10.027, 5.413, 11.481], [7.098, 3.296, 5.988], [4.581, 2.198, 6.25], [8.854, 0.055, 7.416], [3.312, 8.223, 13.989], [4.893, 9.817, 12.386], [1.863, 7.658, 7.707], [7.544, 8.047, 12.847], [4.135, 6.418, 12.305], [5.871, 0.131, 11.361], [8.114, 7.74, 5.337], [9.259, 1.856, 22.771], [5.366, 7.781, 13.355], [8.398, 5.349, 19.044], [6.45, 1.854, 22.821], [9.26, 5.358, 22.768], [10.387, 9.179, 17.967], [1.52, 3.605, 21.009], [4.015, 8.854, 22.772], [7.847, 10.634, 17.027], [0.522, 6.694, 17.808], [4.134, 10.374, 14.824], [10.554, 10.603, 22.398], [8.341, 7.407, 16.736], [4.519, 5.438, 15.944], [4.01, 1.861, 22.767], [10.417, 1.55, 18.318], [7.887, 1.855, 21.298], [8.226, 3.113, 16.847], [4.051, 7.104, 20.812], [10.117, 10.434, 14.839], [9.266, 8.856, 22.772], [5.15, 5.478, 17.902], [2.75, 8.562, 18.941], [4.007, 5.358, 22.772], [6.449, 5.354, 22.822], [4.045, 3.612, 20.812], [9.129, 7.202, 18.472], [5.304, 7.105, 22.398], [9.04, 10.549, 18.671], [2.638, 5.356, 21.296], [9.088, 3.483, 18.599], [4.01, 6.931, 18.768], [1.271, 5.386, 16.431], [6.77, 3.605, 21.008], [10.557, 7.105, 22.393], [8.009, 1.813, 19.178], [5.647, 2.672, 18.368], [8.078, 8.808, 19.215], [2.781, 2.136, 19.027], [9.296, 3.604, 20.814], [4.091, 3.681, 18.722], [1.514, 2.364, 17.536], [7.887, 5.355, 21.298], [6.605, 1.732, 16.955], [9.299, 10.604, 20.814], [1.2, 5.356, 22.819], [0.408, 3.997, 17.824], [1.596, 8.407, 17.299], [1.2, 1.854, 22.825], [6.456, 8.856, 22.823], [6.773, 10.604, 21.006], [5.299, 3.605, 22.396], [4.891, 0.747, 16.366], [6.944, 1.901, 14.825], [6.775, 7.106, 21.011], [5.307, 10.603, 22.396], [1.523, 10.606, 21.01], [4.05, 10.602, 20.815], [2.167, 10.024, 16.083], [9.3, 7.106, 20.812], [2.857, 3.98, 16.971], [2.642, 8.856, 21.298], [2.636, 1.856, 21.298], [10.488, 4.662, 15.239], [2.9, 5.424, 19.242], [1.526, 7.107, 21.004], [3.2, 6.944, 16.92], [10.55, 3.604, 22.398], [2.806, 5.563, 14.768], [7.891, 8.855, 21.299], [1.206, 8.854, 22.821], [5.743, 9.204, 14.792], [5.249, 3.604, 15.637], [9.411, 2.798, 14.8], [2.472, 2.361, 12.672], [5.878, 7.62, 11.144], [2.15, 9.386, 11.805], [5.661, 6.477, 14.795], [2.106, 0.265, 13.682], [8.165, 8.98, 15.245], [1.181, 1.87, 15.562]]}, "run_times": ["melt and quench of 2 cells with the learned potential PET-MAD, 64 runs (153 atoms): 2,078 to 5,791 s each on 4 vCPUs (AMD EPYC, Intel Xeon).", "r²SCAN relaxation, 127 runs (153 atoms): 92 to 796 s each on 16 vCPUs (AMD EPYC, Intel Xeon).", "HSE06 single point, 4 runs (153 atoms): 467 to 1,190 s each on 16 vCPUs (AMD EPYC, Intel Xeon)."]}